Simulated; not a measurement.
{"formula": "Ti2VMn5B2", "space_group": "P4/mbm", "property": "plasma frequency and Fermi velocity", "method": {"name": "r²SCAN", "program": "The DFT code and BoltzTraP2 26.3.1", "known_error": "In our tests on 28 metals, its plasma frequencies missed the measured ones by 13% in the median and were mostly too high, most of all in the magnets Fe and FeSn, at 1.7 and 2.6 times the measured."}, "notes": ["BoltzTraP2 interpolated the bands from 112 irreducible k-points. The sums over the Fermi surface are at 300 K, without spin–orbit coupling. The plasma frequency is Drude's, unscreened. All electrons are taken to have one mean free path λ, which isn't calculated. Correlations that make electrons heavier are left out.", "These are the figures of the magnetic order that is given, and can change much with that order.", "The remaining notes are on the crystal's structure and ground state.", "r²SCAN can give a metal moments that are too large, or that the real one lacks, and can choose the wrong order."], "values": {"plasma_frequency_eV": 2.69, "rms_fermi_velocity_1e5_m_per_s": 2.7, "resistivity_times_mean_free_path_1e-16_ohm_m2": 20.1, "lowest_plasma_frequency_eV": 1.71, "highest_plasma_frequency_eV": 3.98, "resistivity_times_mean_free_path_along_best_axis_1e-16_ohm_m2": 10.1, "resistivity_times_mean_free_path_along_worst_axis_1e-16_ohm_m2": 40.2, "spin_polarisation_of_current_percent": -6}, "structure": {"cell": {"a": 8.732, "c": 3.003}, "sites": [["Ti", "4g", 0.167, 0.667, 0], ["V", "2a", 0, 0, 0], ["Mn", "2c", 0, 0.5, 0.5], ["Mn", "8j", 0.0699, 0.2134, 0.5], ["B", "4g", 0.3771, 0.8771, 0]], "relaxed_in": "r²SCAN", "starting_structure": "a calculated one from the Alexandria database"}, "ground_state": {"method": "r²SCAN", "program": "dft", "energy_above_hull_meV_per_atom": 61, "magnetic_order": "ferrimagnetic"}, "notes_on_the_results": {"notes": ["The plasma frequency is 1.71 eV in the ab plane and 3.98 along c, with a root mean square of 2.69.", "The resistivity times λ is 40.2 × 10⁻¹⁶ Ω m² in the ab plane and 10.1 along c, with a harmonic mean of 20.1.", "The mean plasma frequency is 1.84 eV for the majority spin and 1.96 eV for the minority spin, which add in squares. In these sums the two spins have 0.10 and 0.34 states per eV and atom, with root-mean-square velocities of 3.93 and 2.23 × 10⁵ m/s. With one relaxation time, the current's spin polarisation is 6%, in favour of the minority spin."]}, "run_times": {"this_property": ["r²SCAN single point with band energies, 3 runs (20 atoms, 352 k-points, spin-polarised): from 36 s (bands at 50 k-points) to 61 s (bands at 112 k-points) on 16 vCPUs (Intel Xeon), summing to 2.6 min.", "BoltzTraP2, band interpolation and Boltzmann transport, 2 runs (20 atoms, 23 bands): 5 s (112 irreducible k-points) and 6 s (50 irreducible k-points) on 4 vCPUs (Intel Xeon).", "Together these used 42 vCPU-minutes."]}}